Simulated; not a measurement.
{"material": "amorphous Y₀.₉Al₀.₁O₁.₅ on Si", "family": "amorphous insulators on silicon, germanium and other cubic channels", "design": {"channel": "Si", "host": "Y", "guest": "Al", "share": 0.1, "nitrogen": 0}, "what": "one periodic stack of amorphous Y₀.₉Al₀.₁O₁.₅ and Si(001), with two interfaces", "formula": "Al4Y40O82Si88", "method": "A stack is periodic, with two abrupt interfaces on Si(001), and has no native oxide, interlayer, hydrogen or fixed charge. The insulator has just enough extra anions to take the electrons of the faces' cut bonds. The insulator was melted and quenched between the faces by the learned potential PET-MAD, with every mass set to 25 u, under restraints that keep the channel whole, its back bonds free of anions, the anions apart and the film unpolarised. Then r²SCAN relaxed it for up to about eight steps at one k-point, with the channel's inner planes held, and lined up the two sides by the potentials at their atoms. The insulator's edges are medians over 6 cells of the glass alone, which PET-MAD quenched and r²SCAN relaxed. They are from PBE0 with 1/ε∞ of exact exchange, in one snapshot of PET-MAD's zero-point and 300 K vibrations. The channel's edges are HSE06's at r²SCAN's lattice, with the valence edge raised as spin–orbit coupling raises r²SCAN's. The code is our DFT code, but for the channel's lattice and spin–orbit shift and the glass's ε∞, which are VASP's.", "check_against_measurements": {"summary": "This method failed its check, against internal photoemission from one group on 12 channels and photoemission from seven groups on silicon. Between channels, a change in the insulator's conduction edge over the channel's valence edge was 0.68 eV off (root mean square), where 0.5 was allowed and predicting no change gives 0.70. A change of insulator was 0.69 eV off for electrons, against 0.64, and 0.87 for holes, against 0.92. Without silica, both were about twice as far off as predicting no change. Against internal photoemission, the conduction edges of insulators other than silica lay 0.5 eV too low on silicon, on average, and 0.5 eV too high on germanium. Barriers for holes were 0.7 eV too high on average, and Al₂O₃'s and HfO₂'s on silicon 0.9 to 2.3 eV too high. Nine of the alloy channels weren't compared, SiGe among them. The channel's gap, which the barrier for electrons subtracts, is unchecked, as are the density, the permittivity and the bonds.", "properties": {}}, "caveats": ["The potential feels no long-range field, and it sets where the ions near the interface end up, and so the interface's dipole. Melting eight pairs again in r²SCAN moved their mean barriers by up to 0.7 eV, and the standard errors leave that out.", "A stack has a gap if r²SCAN gives it over 0.3 eV at its one k-point. The others are averaged in, and the mean is unsound if they are the majority.", "By our own rule, a cell is partly crystallised if its cations' strongest Bragg peak is over half a perfect crystal's. Glassy ones have 0.15 to 0.4 of it, and some lie between.", "The hybrid's gaps of these glasses can miss those of real films by about 2 eV either way. Silica's is 9.9 eV against a measured 8.9 (Afanas'ev and Stesmans, 2000)."], "against_photoemission": "This very pair wasn't compared. In the check's Y₂O₃ on Si, the insulator's conduction edge over the channel's valence edge is 0.13 eV below the median of 2 series of measurements (whose values span 0.4 eV), and the barrier for holes is 0.14 eV below the median of 2 series of measurements (whose values span 0.8 eV). This design may miss by another amount.", "this_stack": {"electron_barrier_ev": 1.476, "hole_barrier_ev": 3.251, "r2scan_gap_at_one_k_point_ev": 1.018}, "mean_of_all_stacks": {"electron_barrier_ev": 1.835, "hole_barrier_ev": 2.892, "percent_with_a_gap": 100.0}, "partly_crystallised": false, "strongest_bragg_peak_of_the_cations": 0.275, "mean_atom_of_the_channel_faces": {"bonds_to_insulator_anions": 2.062, "bonds_to_insulator_cations": 0.0, "bonds_along_the_face": 0.0, "share_with_under_four_bonds": 0.0}, "largest_force_left_ev_angstrom": 0.068, "quench_ps": 13.8, "structure_from_learned_potential": {"lattice_angstrom": [[10.88, 0.0, 0.0], [0.0, 10.88, 0.0], [0.0, 0.0, 30.805]], "sites_fractional": [["Si", 0.039, 0.0286, 0.4373], ["Si", 0.2338, 0.2512, 0.4464], ["Si", 0.9504, 0.4845, 0.4456], ["Si", 0.2623, 0.7689, 0.4408], ["Si", 0.4579, 0.996, 0.4475], ["Si", 0.7606, 0.2528, 0.4319], ["Si", 0.5212, 0.5458, 0.4625], ["Si", 0.737, 0.7482, 0.4378], ["Si", 0.1157, 0.3862, 0.4035], ["Si", 0.3711, 0.1394, 0.3989], ["Si", 0.1323, 0.8783, 0.3941], ["Si", 0.3833, 0.6223, 0.4033], ["Si", 0.6158, 0.385, 0.3997], ["Si", 0.8917, 0.1293, 0.3926], ["Si", 0.6139, 0.8891, 0.4011], ["Si", 0.8685, 0.6267, 0.3954], ["Si", 0.01, 0.26, 0.3518], ["Si", 0.2555, 0.007, 0.3523], ["Si", 0.0008, 0.751, 0.3532], ["Si", 0.2511, 0.5029, 0.3574], ["Si", 0.5033, 0.2546, 0.354], ["Si", 0.7509, 0.0018, 0.3546], ["Si", 0.4998, 0.7513, 0.3555], ["Si", 0.7446, 0.4967, 0.3526], ["Si", 0.125, 0.125, 0.309], ["Si", 0.375, 0.375, 0.309], ["Si", 0.125, 0.625, 0.309], ["Si", 0.375, 0.875, 0.309], ["Si", 0.625, 0.125, 0.309], ["Si", 0.875, 0.375, 0.309], ["Si", 0.625, 0.625, 0.309], ["Si", 0.875, 0.875, 0.309], ["Si", 0.0, 0.0, 0.2649], ["Si", 0.25, 0.25, 0.2649], ["Si", 0.0, 0.5, 0.2649], ["Si", 0.25, 0.75, 0.2649], ["Si", 0.5, 0.0, 0.2649], ["Si", 0.75, 0.25, 0.2649], ["Si", 0.5, 0.5, 0.2649], ["Si", 0.75, 0.75, 0.2649], ["Si", 0.125, 0.375, 0.2207], ["Si", 0.375, 0.125, 0.2207], ["Si", 0.125, 0.875, 0.2207], ["Si", 0.375, 0.625, 0.2207], ["Si", 0.625, 0.375, 0.2207], ["Si", 0.875, 0.125, 0.2207], ["Si", 0.625, 0.875, 0.2207], ["Si", 0.875, 0.625, 0.2207], ["Si", 0.0, 0.25, 0.1766], ["Si", 0.25, 0.0, 0.1766], ["Si", 0.0, 0.75, 0.1766], ["Si", 0.25, 0.5, 0.1766], ["Si", 0.5, 0.25, 0.1766], ["Si", 0.75, 0.0, 0.1766], ["Si", 0.5, 0.75, 0.1766], ["Si", 0.75, 0.5, 0.1766], ["Si", 0.125, 0.125, 0.1324], ["Si", 0.375, 0.375, 0.1324], ["Si", 0.125, 0.625, 0.1324], ["Si", 0.375, 0.875, 0.1324], ["Si", 0.625, 0.125, 0.1324], ["Si", 0.875, 0.375, 0.1324], ["Si", 0.625, 0.625, 0.1324], ["Si", 0.875, 0.875, 0.1324], ["Si", 0.0039, 0.9956, 0.0847], ["Si", 0.2488, 0.2482, 0.0886], ["Si", 0.0024, 0.4954, 0.0862], ["Si", 0.2502, 0.7496, 0.0856], ["Si", 0.5033, 0.9958, 0.0873], ["Si", 0.7562, 0.2425, 0.0856], ["Si", 0.5023, 0.496, 0.0904], ["Si", 0.758, 0.7429, 0.0888], ["Si", 0.1183, 0.3597, 0.0412], ["Si", 0.3758, 0.1247, 0.0453], ["Si", 0.1315, 0.8731, 0.0365], ["Si", 0.3727, 0.6097, 0.0453], ["Si", 0.6267, 0.374, 0.0462], ["Si", 0.8767, 0.1126, 0.0368], ["Si", 0.6303, 0.8617, 0.0451], ["Si", 0.8823, 0.6223, 0.0412], ["Si", 0.022, 0.2161, 0.9901], ["Si", 0.2507, 0.0215, 0.9948], ["Si", 0.988, 0.7586, 0.9915], ["Si", 0.2629, 0.4665, 0.9999], ["Si", 0.4804, 0.2719, 0.0036], ["Si", 0.7662, 0.9583, 0.9959], ["Si", 0.5251, 0.7086, 0.0048], ["Si", 0.7362, 0.5081, 0.0008], ["Y", 0.9965, 0.77, 0.5127], ["O", 0.79, 0.7354, 0.638], ["O", 0.0264, 0.7109, 0.9432], ["O", 0.7139, 0.6092, 0.5581], ["Y", 0.2704, 0.1709, 0.6275], ["O", 0.2314, 0.5097, 0.5617], ["O", 0.1866, 0.0232, 0.8573], ["O", 0.3594, 0.2562, 0.8895], ["O", 0.1766, 0.8327, 0.8007], ["O", 0.2069, 0.6034, 0.8677], ["Y", 0.5116, 0.7086, 0.8344], ["Y", 0.2823, 0.7036, 0.5509], ["O", 0.8628, 0.6498, 0.7316], ["O", 0.6271, 0.3359, 0.8812], ["Y", 0.0384, 0.5305, 0.8996], ["O", 0.5585, 0.0906, 0.8838], ["Al", 0.9979, 0.6788, 0.7001], ["O", 0.1842, 0.7171, 0.4819], ["Y", 0.4072, 0.4272, 0.5427], ["O", 0.4571, 0.7639, 0.9626], ["O", 0.4657, 0.0577, 0.4959], ["O", 0.3682, 0.8446, 0.7148], ["O", 0.2071, 0.397, 0.7797], ["Al", 0.278, 0.9027, 0.8385], ["O", 0.9863, 0.2541, 0.9408], ["Y", 0.8228, 0.2498, 0.616], ["O", 0.4521, 0.5204, 0.6054], ["O", 0.7398, 0.2218, 0.5501], ["O", 0.1549, 0.1585, 0.5654], ["O", 0.5422, 0.2173, 0.9604], ["Y", 0.8915, 0.5888, 0.6032], ["O", 0.0019, 0.8373, 0.6825], ["Y", 0.5109, 0.3761, 0.6475], ["O", 0.9169, 0.3969, 0.5726], ["Y", 0.7943, 0.16, 0.8792], ["Y", 0.2115, 0.5355, 0.6407], ["O", 0.573, 0.8323, 0.6561], ["O", 0.9211, 0.0639, 0.6272], ["O", 0.0059, 0.5589, 0.6617], ["Y", 0.7632, 0.4178, 0.5239], ["O", 0.4705, 0.7675, 0.5764], ["O", 0.3818, 0.5958, 0.7888], ["O", 0.2017, 0.9935, 0.6578], ["Y", 0.155, 0.184, 0.899], ["O", 0.8295, 0.243, 0.6911], ["O", 0.1427, 0.6772, 0.7266], ["Y", 0.4379, 0.6481, 0.724], ["O", 0.5273, 0.0526, 0.7468], ["O", 0.6284, 0.6112, 0.9828], ["O", 0.7158, 0.4291, 0.6346], ["Y", 0.314, 0.671, 0.9216], ["O", 0.3673, 0.8217, 0.8769], ["Al", 0.4696, 0.9074, 0.7535], ["O", 0.9685, 0.1855, 0.8416], ["O", 0.0482, 0.0286, 0.7537], ["Y", 0.0661, 0.8851, 0.6104], ["O", 0.3798, 0.0323, 0.5868], ["Y", 0.6351, 0.1482, 0.7003], ["Y", 0.7565, 0.9342, 0.6186], ["Y", 0.2595, 0.042, 0.5255], ["O", 0.405, 0.2249, 0.6813], ["O", 0.5682, 0.4297, 0.4948], ["O", 0.4424, 0.618, 0.5033], ["O", 0.8882, 0.9935, 0.8838], ["Y", 0.1678, 0.886, 0.7244], ["O", 0.1427, 0.1223, 0.9769], ["Y", 0.3654, 0.3394, 0.7395], ["O", 0.408, 0.9347, 0.8055], ["O", 0.6142, 0.5977, 0.6938], ["O", 0.6334, 0.7827, 0.8862], ["O", 0.8729, 0.8561, 0.9791], ["Y", 0.6614, 0.5307, 0.9036], ["O", 0.7004, 0.1745, 0.8143], ["Y", 0.0062, 0.9782, 0.8235], ["O", 0.3748, 0.371, 0.9868], ["Y", 0.176, 0.6273, 0.796], ["O", 0.9516, 0.5483, 0.4933], ["O", 0.6524, 0.5606, 0.8261], ["O", 0.1761, 0.8798, 0.5484], ["Y", 0.0231, 0.3441, 0.8042], ["O", 0.6967, 0.9838, 0.9507], ["O", 0.453, 0.5628, 0.8868], ["Y", 0.6519, 0.3674, 0.8024], ["O", 0.2494, 0.7349, 0.6246], ["Al", 0.5133, 0.2366, 0.9057], ["O", 0.8955, 0.8061, 0.8274], ["O", 0.649, 0.1305, 0.629], ["Y", 0.5129, 0.9277, 0.9238], ["O", 0.272, 0.3034, 0.4946], ["O", 0.3286, 0.9881, 0.9524], ["O", 0.8512, 0.365, 0.4577], ["Y", 0.8114, 0.0234, 0.5138], ["O", 0.9864, 0.967, 0.4813], ["O", 0.903, 0.8992, 0.5633], ["Y", 0.5112, 0.1148, 0.8161], ["O", 0.4519, 0.3039, 0.8025], ["O", 0.7811, 0.4506, 0.9558], ["Y", 0.6009, 0.6483, 0.6216], ["Y", 0.7182, 0.7813, 0.7079], ["O", 0.441, 0.2776, 0.5871], ["O", 0.5719, 0.7821, 0.7618], ["Y", 0.8313, 0.8119, 0.8987], ["Y", 0.935, 0.0664, 0.6973], ["O", 0.013, 0.5359, 0.8227], ["O", 0.6597, 0.9469, 0.5534], ["O", 0.6407, 0.6439, 0.4604], ["O", 0.1472, 0.1242, 0.4585], ["O", 0.846, 0.6029, 0.8848], ["Y", 0.7746, 0.4492, 0.7065], ["O", 0.037, 0.6894, 0.5751], ["O", 0.2057, 0.5208, 0.9552], ["O", 0.7218, 0.1492, 0.4667], ["O", 0.5993, 0.3478, 0.7256], ["O", 0.3589, 0.4871, 0.6902], ["Y", 0.3256, 0.4211, 0.8499], ["Y", 0.1093, 0.3492, 0.5564], ["Y", 0.5528, 0.1226, 0.5628], ["O", 0.7877, 0.8125, 0.4831], ["O", 0.3551, 0.8831, 0.4597], ["O", 0.8347, 0.4145, 0.7751], ["O", 0.1342, 0.3611, 0.8688], ["Y", 0.6072, 0.7582, 0.5258], ["Y", 0.8424, 0.6227, 0.8093], ["O", 0.1656, 0.345, 0.6247], ["Y", 0.3864, 0.8796, 0.6346], ["O", 0.7601, 0.9785, 0.6975]]}, "structure_after_r2scan": {"lattice_angstrom": [[10.88, 0.0, 0.0], [0.0, 10.88, 0.0], [0.0, 0.0, 30.805]], "sites_fractional": [["Si", 0.039, 0.0271, 0.4372], ["Si", 0.2309, 0.251, 0.4461], ["Si", 0.9527, 0.492, 0.4451], ["Si", 0.2593, 0.7724, 0.4412], ["Si", 0.4532, 0.9975, 0.4476], ["Si", 0.7653, 0.2581, 0.4368], ["Si", 0.5148, 0.5463, 0.4598], ["Si", 0.7337, 0.7436, 0.4371], ["Si", 0.1144, 0.3874, 0.4035], ["Si", 0.3702, 0.1408, 0.3988], ["Si", 0.1315, 0.8799, 0.3936], ["Si", 0.3785, 0.6263, 0.4037], ["Si", 0.6161, 0.3842, 0.4015], ["Si", 0.8873, 0.1302, 0.3952], ["Si", 0.6118, 0.8886, 0.4018], ["Si", 0.868, 0.628, 0.3943], ["Si", 0.0074, 0.2581, 0.3526], ["Si", 0.256, 0.0077, 0.352], ["Si", 0.001, 0.7518, 0.3527], ["Si", 0.251, 0.5031, 0.357], ["Si", 0.5048, 0.2555, 0.3542], ["Si", 0.7503, 0.0019, 0.3551], ["Si", 0.4982, 0.7508, 0.3554], ["Si", 0.7437, 0.4945, 0.3528], ["Si", 0.125, 0.125, 0.309], ["Si", 0.375, 0.375, 0.309], ["Si", 0.125, 0.625, 0.309], ["Si", 0.375, 0.875, 0.309], ["Si", 0.625, 0.125, 0.309], ["Si", 0.875, 0.375, 0.309], ["Si", 0.625, 0.625, 0.309], ["Si", 0.875, 0.875, 0.309], ["Si", 0.0, 0.0, 0.2649], ["Si", 0.25, 0.25, 0.2649], ["Si", 0.0, 0.5, 0.2649], ["Si", 0.25, 0.75, 0.2649], ["Si", 0.5, 0.0, 0.2649], ["Si", 0.75, 0.25, 0.2649], ["Si", 0.5, 0.5, 0.2649], ["Si", 0.75, 0.75, 0.2649], ["Si", 0.125, 0.375, 0.2207], ["Si", 0.375, 0.125, 0.2207], ["Si", 0.125, 0.875, 0.2207], ["Si", 0.375, 0.625, 0.2207], ["Si", 0.625, 0.375, 0.2207], ["Si", 0.875, 0.125, 0.2207], ["Si", 0.625, 0.875, 0.2207], ["Si", 0.875, 0.625, 0.2207], ["Si", 0.0, 0.25, 0.1766], ["Si", 0.25, 0.0, 0.1766], ["Si", 0.0, 0.75, 0.1766], ["Si", 0.25, 0.5, 0.1766], ["Si", 0.5, 0.25, 0.1766], ["Si", 0.75, 0.0, 0.1766], ["Si", 0.5, 0.75, 0.1766], ["Si", 0.75, 0.5, 0.1766], ["Si", 0.125, 0.125, 0.1324], ["Si", 0.375, 0.375, 0.1324], ["Si", 0.125, 0.625, 0.1324], ["Si", 0.375, 0.875, 0.1324], ["Si", 0.625, 0.125, 0.1324], ["Si", 0.875, 0.375, 0.1324], ["Si", 0.625, 0.625, 0.1324], ["Si", 0.875, 0.875, 0.1324], ["Si", 0.0021, 0.9966, 0.0857], ["Si", 0.2465, 0.2501, 0.0887], ["Si", 0.0013, 0.4967, 0.0863], ["Si", 0.2492, 0.7508, 0.0863], ["Si", 0.502, 0.9971, 0.0877], ["Si", 0.7548, 0.2437, 0.0862], ["Si", 0.5016, 0.4966, 0.0902], ["Si", 0.7568, 0.7447, 0.0884], ["Si", 0.116, 0.3625, 0.0408], ["Si", 0.3739, 0.126, 0.0463], ["Si", 0.1291, 0.8764, 0.0382], ["Si", 0.3702, 0.6119, 0.0458], ["Si", 0.6273, 0.3745, 0.0461], ["Si", 0.873, 0.1125, 0.0379], ["Si", 0.6272, 0.864, 0.0448], ["Si", 0.8817, 0.6237, 0.041], ["Si", 0.016, 0.2152, 0.9918], ["Si", 0.245, 0.025, 0.9969], ["Si", 0.9889, 0.7631, 0.9932], ["Si", 0.2631, 0.4689, 0.0002], ["Si", 0.4788, 0.2722, 0.005], ["Si", 0.7651, 0.959, 0.9959], ["Si", 0.5218, 0.7108, 0.0054], ["Si", 0.7351, 0.5103, 0.0008], ["Y", 0.9991, 0.7637, 0.5134], ["O", 0.7799, 0.7433, 0.6385], ["O", 0.0399, 0.718, 0.946], ["O", 0.7045, 0.6176, 0.5586], ["Y", 0.2642, 0.1784, 0.627], ["O", 0.2246, 0.5118, 0.5617], ["O", 0.1831, 0.0378, 0.8572], ["O", 0.3449, 0.2734, 0.8951], ["O", 0.1697, 0.8457, 0.8023], ["O", 0.2006, 0.6157, 0.8687], ["Y", 0.5004, 0.7189, 0.8355], ["Y", 0.2826, 0.7044, 0.552], ["O", 0.8523, 0.6594, 0.7326], ["O", 0.6112, 0.3499, 0.8846], ["Y", 0.0327, 0.5464, 0.9003], ["O", 0.5327, 0.0979, 0.8854], ["Al", 0.9876, 0.688, 0.7011], ["O", 0.1841, 0.7206, 0.483], ["Y", 0.4007, 0.4275, 0.5416], ["O", 0.4561, 0.7655, 0.9626], ["O", 0.4605, 0.062, 0.4956], ["O", 0.358, 0.8555, 0.7163], ["O", 0.2035, 0.4041, 0.7829], ["Al", 0.2737, 0.9161, 0.8394], ["O", 0.9709, 0.2461, 0.9423], ["Y", 0.8052, 0.2652, 0.6162], ["O", 0.4459, 0.528, 0.6039], ["O", 0.6865, 0.2799, 0.5591], ["O", 0.1489, 0.1633, 0.565], ["O", 0.5366, 0.2141, 0.9617], ["Y", 0.8811, 0.5931, 0.6052], ["O", 0.9931, 0.8454, 0.6823], ["Y", 0.4991, 0.3861, 0.6469], ["O", 0.9075, 0.4026, 0.5724], ["Y", 0.8093, 0.1749, 0.8871], ["Y", 0.1999, 0.5402, 0.6411], ["O", 0.561, 0.8394, 0.6571], ["O", 0.9089, 0.0753, 0.6269], ["O", 0.9976, 0.5672, 0.6632], ["Y", 0.7483, 0.4336, 0.5231], ["O", 0.4657, 0.7758, 0.5762], ["O", 0.3742, 0.6043, 0.7892], ["O", 0.1952, 0.9986, 0.6573], ["Y", 0.1477, 0.1945, 0.8997], ["O", 0.8125, 0.252, 0.6918], ["O", 0.1306, 0.6887, 0.7287], ["Y", 0.4257, 0.6575, 0.7238], ["O", 0.5292, 0.0562, 0.7478], ["O", 0.6257, 0.6131, 0.9841], ["O", 0.7082, 0.443, 0.6384], ["Y", 0.3011, 0.6867, 0.9241], ["O", 0.3586, 0.8323, 0.878], ["Al", 0.4628, 0.9144, 0.7543], ["O", 0.972, 0.1977, 0.845], ["O", 0.0388, 0.0407, 0.7531], ["Y", 0.0581, 0.8917, 0.6104], ["O", 0.3732, 0.0395, 0.5864], ["Y", 0.6214, 0.1556, 0.6989], ["Y", 0.7492, 0.9438, 0.6177], ["Y", 0.2534, 0.0438, 0.5259], ["O", 0.4021, 0.2307, 0.6826], ["O", 0.5551, 0.4314, 0.4933], ["O", 0.4386, 0.6239, 0.5023], ["O", 0.8947, 0.0055, 0.8865], ["Y", 0.1577, 0.8964, 0.7244], ["O", 0.1394, 0.1269, 0.9781], ["Y", 0.3644, 0.3465, 0.7421], ["O", 0.405, 0.942, 0.8066], ["O", 0.6019, 0.6062, 0.6948], ["O", 0.6245, 0.7966, 0.886], ["O", 0.8712, 0.8561, 0.9792], ["Y", 0.651, 0.5446, 0.9051], ["O", 0.7048, 0.1866, 0.8222], ["Y", 0.0017, 0.9912, 0.8237], ["O", 0.3761, 0.3739, 0.9886], ["Y", 0.1699, 0.6398, 0.7974], ["O", 0.9586, 0.5584, 0.4925], ["O", 0.6449, 0.571, 0.829], ["O", 0.1752, 0.8805, 0.551], ["Y", 0.0184, 0.3578, 0.8065], ["O", 0.6991, 0.9877, 0.9498], ["O", 0.4435, 0.5772, 0.8882], ["Y", 0.6458, 0.3752, 0.8076], ["O", 0.2489, 0.7355, 0.6265], ["Al", 0.5006, 0.245, 0.9077], ["O", 0.8839, 0.8225, 0.8274], ["O", 0.6399, 0.1303, 0.6279], ["Y", 0.5056, 0.936, 0.9256], ["O", 0.2691, 0.3035, 0.4943], ["O", 0.3199, 0.9838, 0.9547], ["O", 0.8532, 0.3761, 0.4583], ["Y", 0.8098, 0.0016, 0.5088], ["O", 0.9929, 0.9588, 0.4812], ["O", 0.8989, 0.9036, 0.563], ["Y", 0.5199, 0.1177, 0.8171], ["O", 0.4475, 0.3052, 0.8059], ["O", 0.7776, 0.4566, 0.9548], ["Y", 0.5919, 0.6582, 0.622], ["Y", 0.7076, 0.7902, 0.7081], ["O", 0.4214, 0.2825, 0.589], ["O", 0.5627, 0.7877, 0.762], ["Y", 0.8201, 0.8277, 0.8984], ["Y", 0.9224, 0.078, 0.6969], ["O", 0.0055, 0.5509, 0.8238], ["O", 0.6555, 0.9546, 0.5519], ["O", 0.6406, 0.6398, 0.4609], ["O", 0.1442, 0.1248, 0.4587], ["O", 0.8395, 0.621, 0.8866], ["Y", 0.7591, 0.4576, 0.7099], ["O", 0.0296, 0.6926, 0.5778], ["O", 0.2075, 0.5222, 0.955], ["O", 0.7362, 0.1732, 0.4791], ["O", 0.5876, 0.356, 0.7293], ["O", 0.3495, 0.4917, 0.6908], ["Y", 0.318, 0.4327, 0.8534], ["Y", 0.1002, 0.3541, 0.557], ["Y", 0.5453, 0.1322, 0.5614], ["O", 0.7866, 0.8073, 0.4826], ["O", 0.3519, 0.8852, 0.461], ["O", 0.826, 0.425, 0.7787], ["O", 0.1227, 0.3762, 0.8716], ["Y", 0.596, 0.7603, 0.5241], ["Y", 0.8331, 0.6359, 0.8107], ["O", 0.1542, 0.3499, 0.6255], ["Y", 0.3771, 0.8881, 0.6344], ["O", 0.7504, 0.9867, 0.6968]]}, "definitions": "The barrier for holes is the channel's valence edge less the insulator's, and that for electrons is the insulator's conduction edge less the channel's. By our own rule, the glass's valence edge passes over one filled level for every 20 anions, which in oxides usually puts it 0.2 to 0.7 eV under the highest, and with nitrogen can put it further. Its conduction edge passes over up to as many empty levels that are spread over fewer than ten atoms.", "run_times": ["r²SCAN and HSE06 on the channel's crystal in our DFT code (8 atoms): 26 s on 16 vCPUs (Intel Xeon).", "melt, quench and vibrations of the glass with PET-MAD, 6 runs (100 atoms): 1,407 to 1,757 s each on 4 vCPUs (AMD EPYC).", "r²SCAN relaxation of the glass in our DFT code, 6 runs (100 atoms): 154 to 314 s each on 16 vCPUs (AMD EPYC).", "levels of the glass in our DFT code, once with HSE06 and twice with dielectric-dependent PBE0, 6 runs (100 atoms): 286 to 358 s each on 16 vCPUs (AMD EPYC, Intel Xeon).", "melt and quench of the insulator on the channel with PET-MAD, 10 runs (214 atoms): 982 to 1,627 s each on 16 vCPUs (AMD EPYC).", "r²SCAN relaxation of the stack in our DFT code, 10 runs (214 atoms): 129 to 300 s each on 16 vCPUs (AMD EPYC, Intel Xeon)."]}